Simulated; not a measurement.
{"formula": "ScZrF6", "space_group": "Fm-3m", "property": "band gap", "method": {"name": "HSE06, without phonons or spin–orbit coupling", "program": "The DFT code, with its own PAW data", "known_error": "We have no test on such magnets, and in our tests on 44 magnetic insulators of 3d metals HSE06 missed the measured gap by 0.7 eV on average."}, "notes": ["The remaining notes are on the crystal's structure and ground state.", "Without a U, r²SCAN can turn an insulating oxide or halide with moments into a metal.", "r²SCAN can give a metal moments that are too large, or that the real one lacks, and can choose the wrong order."], "caution": "The crystal's structure or ground state is in some doubt; see the notes after the results.", "values": {"band_gap_eV": 0.7, "gap_type": null, "least_direct_gap_eV": null, "sizes_of_the_largest_moments_within_atomic_spheres_μB": {"Zr": 0.5}}, "structure": {"cell": {"a": 8.253}, "sites": [["Sc", "4a", 0, 0, 0], ["Zr", "4b", 0.5, 0.5, 0.5], ["F", "24e", 0.248, 0, 0]], "relaxed_in": "r²SCAN", "starting_structure": "a calculated one from the Alexandria database"}, "ground_state": {"method": "r²SCAN", "program": "dft", "energy_above_hull_meV_per_atom": 108, "band_gap_eV": 0.0, "magnetic_order": "ferromagnetic"}, "notes_on_the_results": {"notes": ["By itself the majority spin has a gap of 0.70 eV, and the minority spin one of 9.00.", "The band edges were sought over the whole zone, but the least direct gap wasn't.", "HSE06's state is the lowest that the DFT code found in a search among other orbitals, spin states and valences, in the ground state's cell and magnetic order.", "It lies 36 meV per atom below the state that HSE06 reaches without a search, which has no gap.", "Its electrons have less symmetry than the structure, which wasn't relaxed in that state.", "A distortion would probably widen the gap.", "The search can miss a lower state, and doesn't try orders of the charges or orbitals that need a larger cell.", "The gap is from a k-mesh of 125 points, and changes by under 1% on one of 343.", "The structure was relaxed as a metal's, since r²SCAN leaves it no gap.", "The remaining notes are on the crystal's structure and ground state.", "The Sc and Zr ions lie on a symmetry axis and, by a rough count from the net moment, may have their d level partly filled, and no run started from a Jahn–Teller distortion that alternates from ion to ion. So r²SCAN could have missed a gap that needs such a distortion, or an order of the orbitals or charges."]}, "run_times": {"this_property": ["HSE06 single point (8 atoms, 5×5×5 k-mesh, spin-polarised): 12 s on 16 vCPUs (Intel Xeon).", "HSE06 search for a lower state of the electrons (8 atoms, 5×5×5 k-mesh, spin-polarised): 7.2 min on 16 vCPUs (Intel Xeon).", "HSE06 single point with a search for the band edges (8 atoms, 5×5×5 k-mesh, spin-polarised): 14 s on 16 vCPUs (Intel Xeon).", "HSE06 single point with a search for the band edges, on a denser k-mesh (8 atoms, 7×7×7 k-mesh, spin-polarised): 31 s on 16 vCPUs (Intel Xeon).", "Together these used 2.2 vCPU-hours."]}}